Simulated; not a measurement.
{"formula": "LiC2O2", "space_group": "C2/m", "property": "point defect", "of": {"defect": "O vacancy", "site": ["O", "4h", 0, 0.2597, 0.5]}, "method": {"name": "DD-RSH-CAM supercell at one k-point, with the atoms held where r²SCAN left them after a search in PBEsol, and corrected for its size", "program": "VASP 6.6.1, with our DFT code for the band gap and the permittivities, and pydefect 0.10.1 for the correction", "known_error": "Seven anion vacancies' levels were 0.2 eV from measured ones on average."}, "notes": ["In our tests on nine oxides of Zn, Cd or main-group metals, DD-RSH-CAM's gap was always wider than the measured one, by 0.7 eV on average. So this gap may be too wide, and levels may lie nearer one edge or both than is given.", "The remaining notes are on the crystal's structure and ground state.", "The gap in r²SCAN is typically 20 to 30% too narrow, by our tests."], "caution": "Some of these results are doubtful; see the notes after them.", "values": {"host_band_gap_eV": 5.56, "stable_charges": [0], "transition_levels": []}, "structure": {"cell": {"a": 7.126, "b": 9.53, "c": 3.294, "beta": 101.2}, "sites": [["Li", "4g", 0, 0.1459, 0], ["C", "4h", 0, 0.3914, 0.5], ["C", "4i", 0.3603, 0, 0.334], ["O", "4h", 0, 0.2597, 0.5], ["O", "4i", 0.1925, 0, 0.1342]], "relaxed_in": "r²SCAN", "starting_structure": "a calculated one from the Materials Project"}, "ground_state": {"method": "r²SCAN", "program": "our DFT code", "energy_above_hull_meV_per_atom": 294, "magnetic_order": "none"}, "notes_on_the_results": {"notes": ["Charges from +2 to −2 were calculated, in a supercell of 80 atoms whose images lie 9.5 Å apart. There, at one mean-value k-point, away from Γ, VASP relaxed eight defect structures with PBEsol, and then, with r²SCAN, the best at each charge that the defect held. A relaxation stops, often at its first step in the second functional, once it is predicted to gain under 4 meV more in the first or 8 meV in the second, and that gain is counted. One that runs out of steps may have up to 50 meV left. The size correction (after Kumagai and Oba) uses a static permittivity of 3.7 to 6.2 by axis. Of two sites it is on the one that is lowest at a charge of 0, by 0.03 eV in PBEsol. Its other charges were started only there, and on another site its levels may differ.", "VASP then ran DD-RSH-CAM on one of the defect's structures and on the perfect cell, with the atoms held. Those are the states that were stable in r²SCAN or might become so, and the hybrid hasn't tested any other charge. The valence-band top is the perfect cell's highest level, moved by r²SCAN's step from its k-point to the true top, and the gap of 5.6 eV is DD-RSH-CAM's by our DFT code. DD-RSH-CAM's share of exact exchange falls from 100% at short range to 36% at long range, which is the inverse of the crystal's electronic permittivity, and is half way between at 0.4 Å.", "The defect is neutral at every Fermi level, with no level found in the gap. No positive state was found to be stable in the gap. No negative state was found to be stable in the gap.", "Counting from the valence-band top, the study from r²SCAN's energies, in HSE06's gap of 3.7 eV, has no level in the gap.", "At a charge of 0, its nearest C (at first 1.25 Å away) moves about 0.25 Å inwards.", "At a charge of 0, DD-RSH-CAM leaves a force of 1.3 eV/Å, net of any in the perfect cell, on an atom, so that state might gain up to some tenths of an eV by relaxing."]}, "run_times": {"this_property": ["Our DFT code, r²SCAN DFPT permittivity and Born charges with their ground state (10 atoms, 144 k-points, further k-points of its own for the field's response): 8 s on 16 vCPUs (Intel Xeon).", "Our DFT code, RPA@r²SCAN dielectric matrix at one q-point with its ground state (10 atoms, 5 k-points, 985 empty bands, 150 eV screening cutoff): 9 s on 16 vCPUs (Intel Xeon).", "Our DFT code, DD-RSH-CAM single point (10 atoms, 96 k-points): 28 s on 16 vCPUs (Intel Xeon).", "Our DFT code, DD-RSH-CAM's screened stand-in single point with band energies (10 atoms, 96 k-points, bands at 2 k-points): 61 s on 16 vCPUs (Intel Xeon).", "Our DFT code, r²SCAN single point (10 atoms, 96 k-points): 6 s on 4 vCPUs (Intel Xeon).", "Our DFT code, HSE06 single point with band energies (10 atoms, 96 k-points, bands at 2 k-points): 62 s on 16 vCPUs (Intel Xeon).", "Our DFT code, r²SCAN single point with band energies (10 atoms, 175 k-points, bands at 4 k-points): 7 s on 4 vCPUs (Intel Xeon).", "Our DFT code, r²SCAN DFPT Γ-point phonons, permittivity and Born charges with their ground state (10 atoms, 144 k-points, further k-points of its own for the field's response): 14 s on 16 vCPUs (Intel Xeon).", "pydefect, finite-size charge corrections, 7 runs: 2 to 3 s each on 4 vCPUs, summing to 20 s.", "Its runs, timed or not, include those on the perfect crystal, and the semilocal search for the defect's structures."]}}